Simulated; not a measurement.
{"formula": "Sr3CaAg4", "space_group": "Pm", "property": "orbital make-up of the electronic states", "method": {"name": "r²SCAN, with Löwdin's projections of the states", "program": "our DFT code", "known_error": "In our tests on 61 crystals, our DFT code and VASP agreed within 0.05 eV on a centre and 1 point on a share nine times in ten, but another choice of orbitals often changes a share by 10 to 60% of itself, and typically moves a centre by 0.1 eV, or by 0.3 for an early metal's d and 0.7 for a metal's p."}, "notes": ["Our DFT code projects the states on free atoms' orbitals, made orthogonal by Löwdin's method, and our own script averages over energy, so counts and shares are approximate.", "A shell's centre is the mean energy of the middle 80% of its filled states, over all its element's atoms, and its marks are the means around their 10% and 90% points. Its count includes its share of the bonds, so a formally empty shell has one too.", "Energies are from the Fermi level, and states are counted down to −12 eV. A shell may have gaps between its marks, so its centre is a mean and needn't be a level. Weight in a distant band can pull a mark far out, and the centre too.", "Densities of states are of both spins, and are converged to about 5%, except beside narrow peaks and in dips. Those at the Fermi level are averaged over about 0.1 eV, so beside a steep edge they take in its tail.", "The empty d shells of Sr and Ca are projected on for the shares, and not for the counts.", "The d shells of Sr and Ca are wide enough to take in part of the neighbours' states, so their weight at the Fermi level can be too high."], "caution": "Some of these results are doubtful; see the notes after them.", "structure": {"cell": {"a": 6.281, "b": 4.728, "c": 24.538, "beta": 90.18}, "sites": [["Sr", "1a", 0, 0, 0], ["Sr", "1a", -0.0013, 0, 0.6598], ["Sr", "1a", 0.233, 0, 0.4951], ["Sr", "1a", 0.4744, 0, 0.327], ["Sr", "1a", 0.7514, 0, 0.8318], ["Sr", "1b", 0.2545, 0.5, 0.8791], ["Sr", "1b", 0.4922, 0.5, 0.7079], ["Sr", "1b", 0.7283, 0.5, 0.2057], ["Sr", "1b", 0.9754, 0.5, 0.3739], ["Ca", "1a", 0.2249, 0, 0.1596], ["Ca", "1b", 0.5036, 0.5, 0.0462], ["Ca", "1b", 0.7278, 0.5, 0.5409], ["Ag", "1a", 0.2421, 0, 0.7813], ["Ag", "1a", 0.4974, 0, 0.6097], ["Ag", "1a", 0.5058, 0, 0.9545], ["Ag", "1a", 0.7261, 0, 0.4497], ["Ag", "1a", 0.7324, 0, 0.1127], ["Ag", "1a", 0.9867, 0, 0.2758], ["Ag", "1b", -0.0037, 0.5, 0.0931], ["Ag", "1b", 0.0017, 0.5, 0.7583], ["Ag", "1b", 0.2227, 0.5, 0.2513], ["Ag", "1b", 0.246, 0.5, 0.5881], ["Ag", "1b", 0.489, 0.5, 0.425], ["Ag", "1b", 0.7421, 0.5, 0.9299]], "relaxed_in": "r²SCAN", "starting_structure": "a calculated one from the Materials Project"}, "values": {"filled_shells": {"Ag 4d": {"electrons_per_atom": 9.9, "centre_eV": -5.03, "lower_mark_eV": -5.6, "upper_mark_eV": -4.5}}, "states_at_the_fermi_level_per_eV_per_atom": 0.53, "mean_states_per_eV_per_atom_in_ranges_from_the_fermi_level": {"−1.5 to 0 eV": 0.35, "−0.3 to 0 eV": 0.52, "0 to 0.3 eV": 0.53, "0 to 1.5 eV": 0.83}, "shares_at_the_fermi_level_percent": {"Sr 4d": 46, "Ca 3d": 10, "Ag 4d": 2, "the rest": 42}, "states_at_the_fermi_level_per_eV_per_atom_of_its_element": {"Sr 4d": 0.65, "Ca 3d": 0.44, "Ag 4d": 0.025}}, "ground_state": {"method": "r²SCAN", "program": "our DFT code", "energy_above_hull_meV_per_atom": 6, "magnetic_order": "none"}, "notes_on_the_results": {"notes": ["Within 1.5 eV of the Fermi level the density of states, per eV and atom and averaged over about 0.1 eV, is highest (1.06) at +1.25 eV. Within 1.5 eV of the Fermi level it is lowest (0.14) at −1.25 eV.", "The rest of the states lies in shells that aren't named, such as most elements' outer s, or in no orbital, as between the atoms. At the Fermi level it is so large that the named shells are a poor description. Most metals' empty p shells aren't projected on, so their neighbours' counts and shares take in part of that weight."]}, "run_times": {"this_property": ["Our DFT code, r²SCAN single point with density of states, 2 runs (24 atoms, 144 k-points, 462-point k-mesh for the density of states): 10 to 12 min each on 16 vCPUs (Intel Xeon).", "Of these, the runs added for the analysis of the shells (methods run: r²SCAN) used 3.1 vCPU-hours.", "Of these, the runs added for the analysis of the Fermi level (methods run: r²SCAN) used 2.8 vCPU-hours.", "A calculation may also rest on runs that weren't added for it."]}}